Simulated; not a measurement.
{"formula": "Mg14NiMnO16", "space_group": "Pmmm", "property": "phonon spectrum", "method": {"name": "harmonic phonons by finite displacements in r²SCAN+U", "program": "The DFT code for the forces and phonopy 4.13 for the interpolation, with our own scripts for the force constants and sums", "known_error": "In our tests of r²SCAN on magnetic insulators, mostly with a U, the highest optical frequency at Γ, without any longitudinal shift, was typically 1% from the measured one and at worst 35% (17 crystals), and the entropy, which lacks the spins' part, up to 22% too low (4)."}, "notes": ["The force constants are from frozen waves at 8 distinct wavevectors, on a superlattice that is at least 8 Å across.", "The LO–TO splitting is from Born charges and ε∞ found by perturbation theory with PBEsol+U, on the crystal as relaxed in PBEsol+U, with a U of 3.9 eV on Mn and 6.2 eV on Ni, so the longitudinal modes and the highest frequency are less sure than the rest.", "The optical frequencies at Γ are without the shift of the longitudinal modes.", "On a superlattice under 10 Å across the displacements may be off by 5% or more, since it has few of the long waves on which they rest.", "The sums over the modes are given whether or not the crystal survives to each temperature, and leave out anharmonicity, thermal expansion and the spins' part.", "But for a few atoms, the crystal's cell is nearly 16 copies of a smaller one.", "The smaller cell's bands and phonon branches are folded into this one's zone, so a gap may be direct, or a state or mode lie at Γ, only by that folding.", "An instability between the calculated wavevectors could be missed, as could a weak one to a uniform strain.", "The Debye temperature is that of a Debye spectrum with the same mean frequency, and can lie far from the usual one, which rests on the sound waves.", "The dispersion's lines are in the reciprocal axes of the conventional cell, and run from Γ up to the wave that doubles the primitive cell. A point with * is interpolated, which is least sure for the lowest branches, and can make a real mode imaginary. At ζ = 0 the longitudinal modes have their shift for that direction. On a superlattice under 10 Å across, a low mode with * can be off by half or more, as one was in our test of HfVGe. Only the lowest and the highest modes are listed, and … stands for the rest.", "Wavevectors q are in the reciprocal axes of the conventional cell.", "The remaining notes are on the crystal's structure and ground state.", "In our tests on oxides, the gap in r²SCAN with a U missed measured ones by 0.5 eV on average, and was about as often too wide as too narrow.", "r²SCAN+U can choose the wrong magnetic order, or give one to a crystal that really has none."], "caution": "The crystal's structure or ground state is in some doubt; see the notes after the results.", "values": {"has_imaginary_modes": false, "highest_frequency_cm-1": 693, "optical_frequencies_at_gamma_cm-1": [176, 176, 182, 185, 213, 213, 214, 214, 225, 227, 246, 260, 261, 263, 263, 264, 286, 286, 286, 293, 314, 315, 315, 322, 322, 323, 325, 328, 332, 339, 340, 347, 348, 354, 359, 359, 363, 372, 373, 373, 374, 382, 388, 389, 391, 395, 399, 400, 406, 410, 410, 410, 411, 413, 413, 414, 416, 416, 416, 418, 424, 436, 436, 438, 444, 445, 447, 447, 450, 453, 453, 455, 458, 468, 488, 489, 493, 494, 494, 496, 501, 511, 540, 542, 546, 561, 573, 582, 595, 602, 609, 619, 630], "highest_longitudinal_frequency_at_gamma_cm-1": 688, "frequencies_at_zone_boundary_cm-1": {"q = (0, 0, 1/2)": [110, 110, 118, 118, 158, 178, 183, 187, 210, 223, 228, 229, 231, 248, 248, 253, 258, 260, 273, 273, 274, 295, 295, 299, 299, 310, 313, 319, 322, 322, 323, 335, 338, 349, 358, 359, 361, 362, 362, 373, 380, 381, 384, 387, 391, 391, 393, 394, 396, 400, 400, 402, 405, 406, 407, 408, 409, 418, 418, 419, 419, 420, 424, 428, 431, 432, 434, 440, 444, 447, 448, 453, 454, 454, 463, 466, 478, 483, 484, 494, 514, 516, 521, 528, 530, 534, 535, 535, 539, 572, 590, 621, 621, 621, 664, 693], "q = (0, 1/2, 0)": [113, 113, 113, 114, 164, 171, 201, 205, 208, 209, 210, 213, 239, 243, 251, 256, 263, 263, 269, 274, 282, 287, 300, 304, 304, 308, 309, 311, 314, 316, 339, 341, 344, 351, 352, 353, 360, 360, 366, 373, 374, 387, 388, 391, 391, 392, 392, 394, 401, 401, 403, 403, 404, 405, 406, 407, 413, 415, 418, 418, 420, 421, 422, 423, 423, 431, 434, 437, 439, 449, 450, 451, 453, 459, 462, 474, 475, 480, 480, 502, 516, 517, 525, 526, 528, 532, 534, 536, 553, 559, 604, 610, 618, 629, 662, 671], "q = (0, 1/2, 1/2)": [136, 139, 139, 143, 148, 151, 173, 176, 215, 219, 221, 230, 245, 246, 255, 261, 264, 270, 283, 284, 287, 288, 290, 291, 291, 296, 297, 300, 303, 304, 307, 309, 352, 357, 357, 358, 370, 374, 374, 378, 378, 387, 394, 395, 395, 396, 396, 397, 400, 400, 401, 402, 402, 403, 406, 407, 408, 413, 414, 414, 417, 424, 426, 427, 428, 429, 436, 438, 440, 440, 442, 444, 448, 450, 456, 473, 479, 490, 490, 504, 506, 520, 521, 526, 533, 534, 535, 548, 557, 560, 561, 571, 659, 664, 671, 673], "q = (1/2, 0, 0)": [175, 176, 200, 213, 214, 215, 218, 229, 246, 258, 260, 260, 260, 263, 264, 268, 269, 269, 270, 272, 273, 294, 303, 310, 313, 314, 318, 319, 323, 325, 330, 332, 339, 345, 347, 351, 353, 353, 353, 354, 358, 360, 363, 364, 365, 367, 369, 369, 374, 374, 385, 386, 387, 389, 395, 400, 402, 403, 414, 416, 417, 417, 418, 420, 434, 442, 448, 449, 451, 451, 453, 455, 464, 468, 492, 493, 494, 503, 508, 509, 518, 545, 558, 564, 566, 567, 573, 578, 578, 582, 583, 584, 590, 609, 610, 628], "q = (1/2, 0, 1/2)": [181, 183, 198, 211, 220, 221, 222, 230, 248, 252, 258, 261, 262, 264, 265, 266, 266, 266, 276, 279, 280, 281, 282, 285, 289, 293, 300, 301, 320, 337, 339, 345, 350, 351, 352, 354, 358, 360, 361, 361, 362, 363, 368, 374, 377, 378, 385, 387, 391, 392, 394, 395, 396, 397, 399, 399, 402, 403, 409, 412, 417, 419, 421, 421, 423, 426, 434, 438, 438, 447, 451, 470, 473, 474, 480, 483, 483, 486, 487, 491, 514, 515, 524, 541, 570, 571, 581, 587, 588, 589, 592, 593, 601, 621, 622, 638], "q = (1/2, 1/2, 1/2)": [184, 187, 193, 208, 214, 222, 234, 234, 238, 239, 245, 245, 249, 251, 252, 254, 269, 272, 274, 277, 278, 278, 289, 289, 303, 306, 306, 315, 321, 325, 325, 328, 362, 369, 370, 373, 375, 377, 379, 379, 380, 381, 382, 383, 385, 386, 386, 386, 387, 388, 391, 392, 393, 396, 397, 400, 406, 406, 409, 410, 411, 412, 415, 417, 422, 425, 429, 430, 435, 440, 443, 460, 460, 461, 463, 466, 466, 468, 480, 484, 534, 537, 538, 540, 546, 547, 549, 564, 593, 601, 614, 618, 623, 624, 627, 639], "q = (1/2, 1/2, 0)": [187, 187, 196, 205, 211, 214, 237, 239, 247, 250, 256, 256, 260, 264, 265, 266, 266, 269, 277, 277, 278, 282, 287, 287, 293, 293, 293, 298, 332, 337, 340, 342, 351, 352, 352, 356, 357, 358, 361, 363, 363, 365, 367, 368, 371, 381, 383, 384, 386, 391, 394, 396, 396, 397, 399, 402, 404, 404, 405, 407, 409, 418, 421, 421, 422, 426, 429, 435, 457, 459, 463, 469, 472, 473, 476, 476, 478, 482, 485, 503, 519, 522, 525, 530, 565, 574, 575, 582, 586, 588, 591, 612, 614, 614, 617, 630]}, "dispersion_cm-1": {"(ζ, 0, 0)": {"ζ = 0": [0, 0, 0, 176, 176, 182, 185, 213, 213, 214, 214, 225, 227, 246, 260, 261, 263, "…", 602, 609, 619, 630, 677], "ζ = 1/4*": [113, 113, 167, 190, 195, 201, 206, 208, 215, 238, 240, 247, 252, 254, 263, "…", 603, 608, 616, 627, 662], "ζ = 1/2": [175, 176, 200, 213, 214, 215, 218, 229, 246, 258, 260, 260, 261, 263, 264, 268, "…", 584, 590, 609, 610, 628]}, "(0, ζ, 0)": {"ζ = 0": [0, 0, 0, 176, 176, 182, 185, 213, 213, 214, 214, 225, 227, 246, 260, 261, 263, "…", 602, 608, 619, 630, 670], "ζ = 1/4*": [59, 59, 87, 156, 157, 188, 191, 210, 213, 216, 217, 225, 232, 245, 249, 262, "…", 606, 608, 630, 647, 671], "ζ = 1/2": [113, 113, 113, 114, 164, 171, 201, 205, 208, 209, 210, 213, 239, 243, 251, "…", 610, 618, 629, 662, 671]}, "(0, 0, ζ)": {"ζ = 0": [0, 0, 0, 176, 176, 182, 185, 213, 213, 214, 214, 226, 227, 246, 260, 261, 263, "…", 599, 609, 619, 630, 688], "ζ = 1/4*": [59, 59, 87, 159, 159, 179, 182, 211, 220, 222, 223, 225, 229, 237, 258, 259, "…", 610, 616, 621, 651, 691], "ζ = 1/2": [110, 110, 118, 118, 158, 178, 183, 187, 210, 223, 228, 229, 231, 248, 248, 253, "…", 621, 621, 621, 664, 693]}}, "density_of_states": {"bin_width_cm-1": 40, "percent_of_modes": [0, 0, 1, 1, 4, 6, 9, 10, 7, 16, 19, 9, 4, 6, 4, 3, 2, 0]}, "mean_frequency_cm-1": 386, "mean_frequency_by_element_cm-1": {"Mg": 345, "Ni": 233, "Mn": 231, "O": 442}, "debye_temperature_of_the_mean_frequency_K": 741, "widest_gap_cm-1": 0, "zero_point_energy_meV_per_atom": 71.9, "vibrational_free_energy_meV_per_atom": {"50 K": 72, "100 K": 71, "200 K": 67, "298 K": 56, "600 K": -14, "1000 K": -162}, "vibrational_entropy_J_per_K_mol_atoms": {"50 K": 0.2, "100 K": 1.6, "200 K": 7.8, "298 K": 14.3, "600 K": 29.2, "1000 K": 41.3}, "isochoric_heat_capacity_J_per_K_mol_atoms": {"50 K": 0.6, "100 K": 4.5, "200 K": 13.8, "298 K": 18.6, "600 K": 23.1, "1000 K": 24.3}, "isochoric_specific_heat_at_298_K_J_per_g_K": 0.841, "mean_on_site_force_constant_N_per_m": {"Mg": 186, "Ni": 213, "Mn": 200, "O": 194}, "rms_displacement_along_one_axis_at_298_K_Å": {"Mg": 0.064, "Ni": 0.058, "Mn": 0.061, "O": 0.064}, "rms_displacement_along_one_axis_at_0_K_Å": {"Mg": 0.047, "Ni": 0.037, "Mn": 0.039, "O": 0.051}, "rms_displacement_by_axis_at_298_K_Å": {"Mg": {"a": 0.064, "b": 0.064, "c": 0.063}, "Ni": {"a": 0.058, "b": 0.055, "c": 0.061}, "Mn": {"a": 0.059, "b": 0.062, "c": 0.063}, "O": {"a": 0.063, "b": 0.064, "c": 0.064}}}, "structure": {"cell": {"a": 4.22, "b": 8.442, "c": 8.441}, "sites": [["Mg", "1a", 0, 0, 0], ["Mg", "1e", 0, 0.5, 0], ["Mg", "2o", 0.5, 0.2495, 0], ["Mg", "2p", 0.5, 0.2467, 0.5], ["Mg", "2s", 0.5, 0, 0.2511], ["Mg", "2t", 0.5, 0.5, 0.2481], ["Mg", "4u", 0, 0.2483, 0.2497], ["Ni", "1c", 0, 0, 0.5], ["Mn", "1g", 0, 0.5, 0.5], ["O", "1b", 0.5, 0, 0], ["O", "1d", 0.5, 0, 0.5], ["O", "1f", 0.5, 0.5, 0], ["O", "1h", 0.5, 0.5, 0.5], ["O", "2m", 0, 0.2488, 0], ["O", "2n", 0, 0.2444, 0.5], ["O", "2q", 0, 0, 0.248], ["O", "2r", 0, 0.5, 0.2431], ["O", "4v", 0.5, 0.25, 0.2508]], "relaxed_in": "r²SCAN+U (U = 2.4 eV on Ni and 1.7 eV on Mn)", "starting_structure": "a calculated one from the Materials Project"}, "ground_state": {"method": "r²SCAN+U", "program": "dft", "energy_above_hull_meV_per_atom": 7, "magnetic_order": "antiferromagnetic"}, "notes_on_the_results": {"notes": ["The zone's boundary is listed only where a wave doubles the cell. The softest mode there has 33% of its kinetic energy on Mg, 27% on O, 21% on Mn and 19% on Ni, and moves the atoms mostly along b.", "The spectrum has no gap wider than 6 cm⁻¹.", "The forces are those of its calculated antiferromagnetic order at 0 K.", "The remaining notes are on the crystal's structure and ground state.", "The lowest calculated mixture of competing phases rests on the fitted energy of Ni, with which that metal's compounds are usually off by 0.1 eV for each of its atoms, and seldom by over 0.3. Alloys and other metal-rich compounds of Ni are left out in r²SCAN+U, and one of them might lower the mixture."]}, "run_times": {"this_property": ["r²SCAN+U single point, 145 runs (spin-polarised): from 39 s (64 atoms, 32 k-points) to 3.7 min (128 atoms, 16 k-points) on 16 vCPUs, summing to 4.5 h.", "PBEsol+U single point, 2 runs (64 atoms, spin-polarised): 13 s (3×3×3 k-mesh) and 23 s (96 k-points) on 16 vCPUs.", "PBEsol+U relaxation (64 atoms, 3×3×3 k-mesh, spin-polarised, 5 steps): 28 s on 16 vCPUs (Intel Xeon).", "PBEsol+U single point with band energies, 2 runs (64 atoms, 96 k-points, spin-polarised): 54 s (bands at 19 k-points) and 84 s (bands at 42 k-points) on 16 vCPUs (Intel Xeon).", "PBEsol+U DFPT permittivity and Born charges with their ground state (64 atoms, 36 k-points, further k-points of its own for the field's response, spin-polarised): 3.8 min on 16 vCPUs (Intel Xeon).", "phonopy, phonon spectrum and thermal properties from given force constants (32 atoms): 13 s on 4 vCPUs (Intel Xeon).", "phonopy, phonon density of states from given force constants (32 atoms): 2 s on 4 vCPUs (Intel Xeon).", "phonopy, phonon dispersion from given force constants (32 atoms): 2 s on 4 vCPUs (Intel Xeon).", "Together these used 74 vCPU-hours."]}}